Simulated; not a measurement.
{"material": "amorphous SiO₂/largely crystalline HfO₂ with an oxide layer of 75% Ca and 25% Nb", "family": "dipole layers between amorphous silica and largely crystalline hafnia", "design": {"dopant": "Nb", "codopant": "Ca", "share": 75}, "added_cations_1e14_per_cm2": {"Ca": 5.44, "Nb": 1.81}, "method": "Learned potentials made this structure. NEP89 quenched the two films, and PET-MAD relaxed them, and then, with every mass set to 25 u, melted the middle of the stack at 5000 K, held it at 3200 K for 4.5 ps, cooled it to 1400 K in 9 ps and then to 100 K, and relaxed it. r²SCAN at 500 eV (PAW, Γ point, dipole correction) then relaxed it for up to 12 steps, towards 0.12 eV/Å. Atoms tagged 0 stayed where the potentials put them, and those tagged 2 moved as one body. The undoped stacks' and crystalline oxides' values were calculated beforehand in the DFT code, with the same PAW files. A threshold shift is the vacuum step of a blank, which is the same stack with a layer of HfO₂, less this stack's.", "check_against_measurements": "This method missed its check: for six elements, differences between mean shifts were 0.32 V off, where 0.25 was allowed and predicting no change gives 0.44. That supports a large change's direction, and not its size. The other quantities are unchecked. No measured shift was compared for Ca. No measured shift was compared for Nb.", "limits": "There is no silicon channel, gate metal or fixed charge, and the layer was put at the interface by hand. The potentials have no explicit long-range electrostatics. PET-MAD's energies favour large dipoles more than r²SCAN's do, so it probably exaggerates differences between layers. The slab's free faces can set its gap. The melt's height is fixed by an assumed volume for each oxide, which the added thickness mostly repeats.", "note": "This is one small glass. Its step scatters from glass to glass by 0.6 to 1.2 V, depending on the layer, so only the mean of many is a prediction. A state's shares are as the DFT code divides it among the atoms, and another division would give other shares.", "zero_of_the_shifts": "The blank only adds HfO₂ to HfO₂, which should shift nothing, yet its vacuum step lies 0.26 ± 0.05 V from that of the stack with no layer, for an unknown cause. So the zero of these shifts is unsure by about that much, and those from the blank were mostly more negative than the measured ones.", "threshold_shift_of_all_cells_V": {"mean": -0.777, "standard_error": 0.077, "cells": 128, "mean_from_the_stack_with_no_layer": -0.513}, "r2SCAN": {"vacuum_step_hafnia_less_silica_eV": -0.151, "slab_gap_eV": 3.59, "highest_filled_state_shares": {"O": 0.96, "Si": 0.01, "Hf": 0.02, "Ca": 0.01, "Nb": 0.0}, "lowest_empty_state_shares": {"O": 0.33, "Si": 0.01, "Hf": 0.04, "Ca": 0.02, "Nb": 0.6}, "threshold_shift_V": -1.138, "largest_force_left_eV_per_angstrom": 0.1, "dopants": {"Ca": {"effective_coordination_number": 4.65, "oxygen_bond_angstrom": 2.315, "share_of_its_oxygens_on_Si": 0.61, "share_of_its_oxygens_on_Hf": 0.39}, "Nb": {"effective_coordination_number": 4.44, "oxygen_bond_angstrom": 1.905, "share_of_its_oxygens_on_Si": 0.4, "share_of_its_oxygens_on_Hf": 0.4}}, "Si_O_Si_bridges": 41, "oxygens_on_one_Si": 14, "O_O_bonds": 0}, "structure_from_the_learned_potentials": {"cell_angstrom": [10.5, 10.5, 29.0], "elements": "O O O Si O Si Si Si Si O O O Si O O Si O O Si O Si O O Si O Si O Si O Si O O O O O Si O O Si O Si O O O O O O Si O O O O O O O Si O Si Si Si Si O Si O O O O O Si O O O O Hf O Hf Hf O O O O O O O O O Hf Hf O O O Hf O Hf O O O O Hf O Hf O O O Hf O Hf Hf O O O O Hf Hf Hf O Hf Hf O Hf O O O Hf Hf Hf O O O Hf O Hf O O O O O O O O Hf O O O Ca Nb Ca O O O O O O O O Ca O Nb Ca Ca Ca O O", "tags": "1010011110010111110000110000100011111101010100100001000111101011010101002212212212222111212111222221221121112122122111121111221212211121211112221111111111111111111", "positions_angstrom": [[2.417, 4.996, 10.639], [8.64, 5.703, 7.639], [1.853, 9.677, 9.22], [5.654, 4.928, 6.829], [6.681, 10.021, 8.939], [6.098, 1.006, 9.203], [9.76, 4.811, 13.595], [3.295, 6.251, 11.265], [1.51, 4.692, 9.338], [6.353, 4.644, 8.276], [8.553, 8.902, 7.521], [1.838, 2.554, 12.588], [1.719, 0.686, 8.62], [8.502, 0.252, 12.321], [3.931, 7.711, 15.136], [8.531, 0.999, 10.853], [4.706, 1.038, 10.002], [9.398, 2.324, 11.194], [2.967, 1.622, 6.051], [2.766, 3.223, 5.74], [8.082, 9.222, 9.018], [2.188, 3.916, 8.109], [8.083, 7.922, 9.937], [1.757, 1.276, 11.613], [8.873, 7.211, 5.492], [7.969, 4.474, 8.486], [9.904, 9.843, 5.48], [2.728, 4.519, 6.694], [9.036, 6.129, 14.219], [0.227, 0.651, 6.021], [0.451, 7.987, 6.861], [4.494, 1.259, 5.558], [9.881, 8.394, 12.43], [9.042, 10.388, 9.767], [8.251, 4.489, 10.049], [2.798, 8.401, 9.456], [1.663, 1.579, 9.986], [5.986, 7.183, 13.473], [8.563, 2.838, 6.098], [3.123, 0.378, 11.87], [8.208, 5.837, 6.068], [7.175, 1.668, 10.23], [2.876, 1.287, 7.645], [3.723, 0.009, 15.183], [8.455, 3.114, 7.712], [5.592, 3.574, 5.964], [9.824, 5.025, 11.917], [9.53, 8.482, 6.307], [0.432, 0.506, 7.636], [6.58, 5.996, 6.021], [1.726, 0.815, 5.359], [2.242, 7.491, 10.717], [4.114, 5.325, 6.955], [0.811, 6.047, 8.648], [7.326, 1.817, 5.683], [9.929, 9.924, 12.747], [5.527, 9.948, 12.032], [4.379, 10.313, 11.008], [4.55, 6.651, 14.068], [1.43, 6.865, 7.396], [3.46, 9.116, 15.908], [1.761, 5.754, 6.244], [9.539, 3.862, 10.818], [0.225, 3.869, 9.755], [8.563, 4.352, 5.412], [4.725, 6.405, 10.666], [5.712, 1.647, 7.796], [4.194, 9.015, 10.002], [5.797, 2.002, 6.225], [0.573, 0.239, 11.948], [2.737, 7.598, 8.026], [9.898, 2.016, 5.717], [8.131, 2.968, 21.828], [9.605, 9.967, 23.212], [4.079, 9.389, 17.402], [9.607, 2.967, 23.212], [1.768, 8.217, 22.109], [6.789, 8.14, 19.93], [0.401, 4.715, 23.58], [2.881, 6.467, 21.825], [9.57, 0.971, 19.539], [5.602, 6.469, 21.631], [8.46, 1.218, 23.641], [3.208, 4.717, 23.639], [8.129, 6.47, 21.829], [4.233, 3.226, 17.408], [5.304, 2.835, 19.41], [5.534, 3.502, 15.858], [0.4, 8.218, 23.583], [4.119, 4.792, 19.38], [5.601, 9.967, 21.632], [5.208, 9.73, 19.216], [6.385, 1.98, 15.035], [0.366, 6.678, 19.428], [0.354, 2.966, 21.624], [5.649, 1.217, 23.588], [2.883, 2.967, 21.824], [8.46, 8.219, 23.641], [4.355, 2.966, 23.215], [1.569, 1.195, 20.059], [7.018, 1.218, 22.116], [3.207, 1.218, 23.638], [3.4, 6.272, 12.937], [6.811, 1.426, 19.988], [7.02, 4.718, 22.115], [6.499, 6.422, 18.053], [5.291, 6.475, 19.634], [0.487, 9.958, 19.566], [0.352, 9.966, 21.626], [7.395, 7.866, 16.14], [0.352, 6.468, 21.626], [8.461, 4.72, 23.64], [7.921, 8.029, 18.114], [7.016, 8.219, 22.118], [1.77, 4.716, 22.109], [1.084, 10.445, 17.7], [7.224, 6.386, 15.002], [2.59, 4.574, 17.969], [0.816, 4.899, 14.043], [4.352, 9.967, 23.216], [1.523, 8.242, 20.02], [6.742, 4.601, 19.941], [1.194, 4.72, 19.888], [7.768, 4.696, 18.176], [1.769, 1.218, 22.109], [9.605, 6.468, 23.212], [9.836, 8.321, 16.639], [5.649, 4.717, 23.585], [1.568, 2.922, 18.017], [4.352, 6.466, 23.215], [5.604, 2.966, 21.631], [8.026, 1.273, 18.332], [9.116, 6.152, 18.455], [4.351, 1.085, 19.189], [3.207, 8.217, 23.637], [4.217, 8.068, 19.627], [0.4, 1.218, 23.58], [7.301, 4.694, 16.167], [1.531, 6.338, 17.856], [9.597, 8.501, 19.25], [0.326, 2.748, 19.528], [2.88, 9.968, 21.825], [8.129, 9.968, 21.828], [5.648, 8.217, 23.59], [6.224, 7.867, 11.287], [0.073, 9.877, 16.189], [2.98, 1.209, 17.25], [10.071, 10.293, 14.323], [3.981, 3.004, 14.485], [9.138, 0.64, 16.684], [1.81, 8.865, 15.777], [1.428, 2.046, 15.403], [5.206, 5.416, 14.935], [9.137, 3.236, 18.495], [9.03, 3.46, 13.871], [4.858, 0.984, 13.706], [2.457, 4.714, 15.934], [2.116, 3.372, 14.476], [1.122, 6.651, 15.64], [10.107, 7.159, 10.748], [8.521, 1.555, 14.62], [6.65, 2.826, 17.818], [7.0, 9.952, 18.12]]}, "structure_after_r2SCAN": {"cell_angstrom": [10.5, 10.5, 29.0], "elements": "O O O Si O Si Si Si Si O O O Si O O Si O O Si O Si O O Si O Si O Si O Si O O O O O Si O O Si O Si O O O O O O Si O O O O O O O Si O Si Si Si Si O Si O O O O O Si O O O O Hf O Hf Hf O O O O O O O O O Hf Hf O O O Hf O Hf O O O O Hf O Hf O O O Hf O Hf Hf O O O O Hf Hf Hf O Hf Hf O Hf O O O Hf Hf Hf O O O Hf O Hf O O O O O O O O Hf O O O Ca Nb Ca O O O O O O O O Ca O Nb Ca Ca Ca O O", "tags": "1010011110010111110000110000100011111101010100100001000111101011010101002212212212222111212111222221221121112122122111121111221212211121211112221111111111111111111", "positions_angstrom": [[2.303, 4.928, 10.634], [8.64, 5.703, 7.639], [1.879, 9.675, 9.2], [5.654, 4.928, 6.829], [6.681, 10.021, 8.939], [6.08, 0.99, 9.204], [9.419, 4.542, 13.535], [3.178, 6.173, 11.258], [1.449, 4.662, 9.31], [6.353, 4.644, 8.276], [8.553, 8.902, 7.521], [1.616, 2.377, 12.587], [1.719, 0.686, 8.62], [8.422, 0.184, 12.261], [3.628, 7.335, 15.175], [8.505, 0.956, 10.821], [4.697, 0.973, 10.016], [9.446, 2.23, 11.113], [2.967, 1.622, 6.051], [2.766, 3.223, 5.74], [8.082, 9.222, 9.018], [2.188, 3.916, 8.109], [8.023, 7.907, 9.918], [1.644, 1.116, 11.604], [8.873, 7.211, 5.492], [7.969, 4.474, 8.486], [9.904, 9.843, 5.48], [2.728, 4.519, 6.694], [8.72, 5.852, 14.194], [0.227, 0.651, 6.021], [0.451, 7.987, 6.861], [4.494, 1.259, 5.558], [9.685, 8.254, 12.368], [9.051, 10.368, 9.733], [8.204, 4.45, 10.057], [2.781, 8.374, 9.462], [1.586, 1.532, 10.0], [5.704, 6.854, 13.505], [8.563, 2.838, 6.098], [3.053, 0.27, 11.826], [8.208, 5.837, 6.068], [7.167, 1.664, 10.208], [2.876, 1.287, 7.645], [3.28, -0.407, 15.192], [8.455, 3.114, 7.712], [5.592, 3.574, 5.964], [9.786, 4.886, 11.919], [9.53, 8.482, 6.307], [0.432, 0.506, 7.636], [6.58, 5.996, 6.021], [1.726, 0.815, 5.359], [2.187, 7.455, 10.695], [4.114, 5.325, 6.955], [0.811, 6.047, 8.648], [7.326, 1.817, 5.683], [9.787, 9.779, 12.714], [5.452, 9.818, 12.059], [4.353, 10.237, 11.0], [4.26, 6.323, 14.085], [1.43, 6.865, 7.396], [3.021, 8.691, 15.906], [1.761, 5.754, 6.244], [9.504, 3.777, 10.774], [0.13, 3.856, 9.647], [8.563, 4.352, 5.412], [4.627, 6.331, 10.706], [5.712, 1.647, 7.796], [4.195, 8.947, 9.986], [5.797, 2.002, 6.225], [0.505, 0.022, 11.936], [2.737, 7.598, 8.026], [9.898, 2.016, 5.717], [7.538, 2.408, 21.819], [9.011, 9.407, 23.203], [3.579, 8.963, 17.419], [9.013, 2.408, 23.204], [1.174, 7.657, 22.1], [6.227, 7.585, 19.931], [-0.193, 4.156, 23.571], [2.287, 5.907, 21.816], [9.02, 0.415, 19.487], [5.008, 5.909, 21.622], [7.866, 0.659, 23.632], [2.615, 4.158, 23.63], [7.536, 5.911, 21.82], [3.748, 2.738, 17.44], [4.764, 2.319, 19.411], [5.116, 3.076, 15.899], [-0.194, 7.658, 23.574], [3.554, 4.263, 19.438], [5.007, 9.408, 21.622], [4.676, 9.24, 19.241], [6.075, 1.618, 15.086], [-0.193, 6.134, 19.44], [-0.24, 2.407, 21.616], [5.055, 0.657, 23.579], [2.289, 2.408, 21.815], [7.866, 7.66, 23.632], [3.761, 2.406, 23.206], [1.004, 0.644, 20.049], [6.424, 0.659, 22.107], [2.614, 0.658, 23.629], [3.141, 6.07, 12.904], [6.252, 0.866, 19.956], [6.426, 4.158, 22.106], [5.937, 5.855, 18.054], [4.717, 5.954, 19.626], [-0.054, 9.416, 19.553], [-0.242, 9.406, 21.617], [6.92, 7.334, 16.18], [-0.242, 5.908, 21.617], [7.867, 4.16, 23.631], [7.351, 7.486, 18.157], [6.422, 7.659, 22.109], [1.176, 4.156, 22.1], [0.571, 9.934, 17.69], [6.883, 5.905, 14.989], [2.067, 4.053, 18.014], [0.395, 4.462, 14.18], [3.758, 9.407, 23.207], [0.958, 7.691, 20.012], [6.191, 4.048, 19.945], [0.635, 4.164, 19.893], [7.248, 4.167, 18.201], [1.175, 0.658, 22.1], [9.012, 5.908, 23.203], [9.409, 7.827, 16.501], [5.056, 4.157, 23.576], [1.038, 2.404, 18.004], [3.759, 5.906, 23.206], [5.01, 2.407, 21.622], [7.481, 0.737, 18.296], [8.568, 5.629, 18.471], [3.791, 0.582, 19.214], [2.614, 7.658, 23.628], [3.673, 7.564, 19.596], [-0.194, 0.658, 23.571], [6.928, 4.22, 16.162], [0.977, 5.792, 17.885], [9.058, 7.971, 19.186], [-0.218, 2.2, 19.513], [2.286, 9.408, 21.816], [7.535, 9.409, 21.819], [5.054, 7.658, 23.581], [6.175, 7.722, 11.38], [-0.394, 9.418, 16.152], [2.486, 0.727, 17.26], [9.828, 10.079, 14.301], [3.626, 2.546, 14.559], [8.628, 0.14, 16.638], [1.391, 8.408, 15.736], [0.987, 1.679, 15.363], [4.852, 5.008, 14.876], [8.612, 2.694, 18.476], [8.514, 3.259, 13.595], [4.568, 0.559, 13.835], [2.11, 4.307, 15.99], [1.772, 3.005, 14.533], [0.638, 6.233, 15.712], [10.002, 7.038, 10.714], [8.25, 1.37, 14.64], [6.133, 2.327, 17.809], [6.464, 9.413, 18.123]]}, "run_times": ["melt and quench of 2 cells with the learned potential PET-MAD, 64 runs (163 atoms): 3,437 to 7,328 s each on 4 vCPUs (AMD EPYC).", "r²SCAN relaxation, 128 runs (163 atoms): 124 to 927 s each on 16 vCPUs (AMD EPYC, Intel Xeon).", "HSE06 single point, 4 runs (163 atoms): 582 to 1,084 s each on 16 vCPUs (AMD EPYC, Intel Xeon)."]}